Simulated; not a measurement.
{"formula": "NiGa2TeO6", "space_group": "C2/c", "property": "relaxed structure and formation energy", "method": {"name": "r²SCAN+U (U = 2.4 eV on Ni)", "program": "dft", "known_error": "On oxides and halides with a U in our tests, it missed measured formation enthalpies by 0.03 eV per atom and volumes by 1% on average. Its competing phases and elements may have used any of our builds. Put on one zero, their energies agreed within 0.13 meV per atom in nine of ten, but about one magnetic run in fifty ended in another state."}, "notes": ["A learned potential took the relaxation's first steps, and DFT finished it. No distortion of lower symmetry was looked for, except any that an order of spins or orbitals brings, so the crystal may be unstable against one.", "The values with spin–orbit coupling rest on a further run, with no atom moved and the spins started along c. All the others leave it out.", "The hull is built from a list of measured and predicted phases of these elements, in the same method. Most of those were relaxed by a learned potential and then loosely by DFT, which in a few left the potential's cell as it was.", "The energies of the metals with a U, and of O₂, F₂ and Cl₂, each have a shift that is fitted to measured formation enthalpies.", "A label such as O1 counts that element's sites, in the structure's order.", "Our list of phases has no other structure of this formula, so none was compared.", "Its gap is called direct or indirect in the zone of the magnetic cell, which is twice as large as the crystal's primitive cell and folds its bands.", "In our tests on oxides of divalent Mn or Ni, the gap in r²SCAN with a U was mostly too narrow, by up to 1.8 eV.", "r²SCAN+U can choose the wrong magnetic order, or give one to a crystal that really has none."], "structure": {"cell": {"a": 10.397, "b": 8.547, "c": 5.471, "beta": 102.75}, "sites": [["Ni", "4e", 0, 0.0897, 0.25], ["Ga", "8f", 0.2136, 0.4002, 0.2669], ["Te", "4e", 0, 0.7159, 0.25], ["O", "8f", 0.0991, 0.1067, 0.638], ["O", "8f", 0.1169, 0.2355, 0.1027], ["O", "8f", 0.1661, 0.4288, 0.5644]], "relaxed_in": "r²SCAN+U (U = 2.4 eV on Ni)", "before_relaxation": {"source": "a calculated one from the Alexandria database", "space_group": "C2/c", "cell": {"a": 10.4, "b": 8.744, "c": 5.519, "beta": 102.56}, "sites": [["Ni", "4e", 0, 0.0894, 0.25], ["Ga", "8f", 0.2103, 0.401, 0.2676], ["Te", "4e", 0, 0.7181, 0.25], ["O", "8f", 0.1004, 0.1047, 0.6374], ["O", "8f", 0.1175, 0.2351, 0.105], ["O", "8f", 0.1599, 0.4306, 0.5642]]}}, "values": {"formation_energy_eV_per_atom": -1.655, "energy_above_hull_meV_per_atom": 57, "band_gap_eV": 3.03, "gap_is_direct": false, "least_direct_gap_eV": 3.14, "density_g_per_cm3": 5.91, "volume_Å3_per_atom": 11.85, "magnetic_order": "antiferromagnetic", "kind_of_order_is_decided_in_this_method": true, "net_moment_μB_per_formula_unit": 0.0, "formation_energy_with_spin_orbit_eV_per_atom": -1.648, "band_gap_with_spin_orbit_eV": 3.01, "dimensions_of_bonding": 3, "is_polar": false, "nearest_neighbours_Å": {"Ga–O": 1.82, "Te–O": 2.0, "Ni–O": 2.03}, "neighbours": {"Ni": "6 O (2 at 2.03, 2 at 2.13 and 2 at 2.15 Å) [NiO₆ octahedron, angles 76 to 104°]", "Ga": "4 O at 1.82 to 1.90 Å [GaO₄ tetrahedron, angles 103 to 122°]", "Te": "4 O (2 at 2.00 and 2 at 2.08 Å)", "O1": "1 Ga at 1.90 Å, 1 Te at 2.00 Å and 2 Ni at 2.13 and 2.15 Å", "O2": "1 Ga at 1.84 Å, 1 Ni at 2.03 Å and 1 Te at 2.08 Å", "O3": "2 Ga at 1.82 and 1.83 Å (124° apart)"}, "shortest_distances_of_other_pairs_Å": {"Ni–Ni": 3.14, "Ga–Ga": 3.22, "Ni–Ga": 3.41}, "lowest_mixture_of_other_formulas": [{"formula": "NiGa2O4", "space_group": "P4_122", "share_of_atoms": 0.7, "formation_energy_eV_per_atom": -1.951, "structure_is_from": "OQMD"}, {"formula": "TeO2", "space_group": "P4_32_12", "share_of_atoms": 0.3, "formation_energy_eV_per_atom": -1.155, "structure_is_from": "the Materials Project"}], "energy_above_that_mixture_meV_per_atom": 57}, "notes_on_the_results": {"notes": ["Through its 6 O, Ni shares edges with 2 Ni and 3 Te, and corners with 6 Ga. Through its 4 O, Ga shares corners with 3 Ni, 2 Ga (Ga–O–Ga 124°) and 2 Te. Through its 4 O, Te shares edges with 3 Ni, and corners with 4 Ga.", "The formation energy is relative to Ni's fitted energy, α-Ga, trigonal Te and O₂'s fitted energy.", "Occupations of the d shells' natural orbitals, out of 1 for each spin, with U = 2.4 eV on Ni: Ni, majority 1.00 × 4, 0.99 and minority 1.00 × 3, 0.14, 0.12."]}, "run_times": {"relaxation_and_ground_state": ["The learned potential PET-OMat, first guess at the structure, which DFT may not use (20 atoms): 15 s on 4 vCPUs (AMD EPYC).", "r²SCAN+U single point, 6 runs (20 atoms): from 10 s (48 k-points, light settings) to 20 s (48 k-points, spin-polarised, light settings) on 4 vCPUs (AMD EPYC), summing to 96 s.", "r²SCAN+U single point, 11 runs (spin-polarised): from 7 s (20 atoms, 64 k-points, light settings) to 27 s (40 atoms, 90 k-points) on 16 vCPUs (AMD EPYC), summing to 2.5 min.", "r²SCAN+U relaxation (20 atoms, 48 k-points, spin-polarised, 8 steps): 24 s on 16 vCPUs (AMD EPYC).", "r²SCAN+U single point with band energies, 5 runs (40 atoms, spin-polarised): from 15 s (18 k-points, bands at 14 k-points) to 83 s (90 k-points, bands at 107 k-points) on 16 vCPUs (AMD EPYC), summing to 4.7 min.", "r²SCAN+U+SOC single point with band energies (40 atoms, 18 k-points, bands at 14 k-points): 80 s on 16 vCPUs (AMD EPYC).", "Together these used 2.5 vCPU-hours."]}}